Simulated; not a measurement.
{"formula": "K2TlYO4", "space_group": "P2/m", "property": "effective masses", "method": {"name": "r²SCAN without spin–orbit coupling or phonons, as the bare bands' conductivity masses, averaged over each edge's carriers at 300 K", "program": "The DFT code and BoltzTraP2 26.3.1", "known_error": "In our tests against HSE06 with spin–orbit coupling, r²SCAN's mean masses were 8% off for the electrons of 12 semiconductors and 13% off for the holes of nine, which were mostly too light."}, "notes": ["A carrier's mass is the harmonic mean over directions.", "The distance to the next band is the least at one k-point, among the states within 0.1 eV of the edge.", "Coordinates of k are in the reciprocal axes of the conventional cell.", "The remaining notes are on the crystal's structure and ground state.", "The gap in r²SCAN is typically 20 to 30% too narrow, by our tests."], "values": {"electron_mass_mₑ": 0.37, "electron_masses_by_direction_mₑ": {"at 3° from a": 0.31, "along b": 0.34, "at 3° from the normal to the ab plane": 0.54}, "electron_density_of_states_mass_mₑ": 0.37, "effective_density_of_conduction_states_at_300_K_per_cm3": 5.7e+18, "conduction_bottom_at": "Γ", "distance_to_the_next_conduction_band_eV": 3.25, "hole_mass_mₑ": 2.3, "hole_masses_by_direction_mₑ": {"along b": 1.8, "at 18° from a": 1.9, "at 18° from the normal to the ab plane": 5.0}, "hole_density_of_states_mass_mₑ": 6.2, "effective_density_of_valence_states_at_300_K_per_cm3": 3.9e+20, "valence_top_at": "zone-boundary point k = (0.5, 0, 0)", "distance_to_the_next_valence_band_eV": 0.01}, "structure": {"cell": {"a": 5.946, "b": 3.448, "c": 6.526, "beta": 108.31}, "sites": [["K", "1a", 0, 0, 0], ["K", "1e", 0.5, 0.5, 0], ["Tl", "1f", 0, 0.5, 0.5], ["Y", "1g", 0.5, 0, 0.5], ["O", "2m", 0.2329, 0, 0.694], ["O", "2n", 0.2787, 0.5, 0.3064]], "relaxed_in": "r²SCAN", "starting_structure": "a calculated one from the Alexandria database"}, "ground_state": {"method": "r²SCAN", "program": "dft", "energy_above_hull_meV_per_atom": 21, "magnetic_order": "none"}, "run_times": {"this_property": ["r²SCAN single point with band energies (8 atoms, 80 k-points, bands at 113 k-points): 12 s on 4 vCPUs (Intel Xeon).", "r²SCAN single point with band energies, 4 runs (8 atoms, 80 k-points): from 8 s (bands at 259 k-points) to 12 s (bands at 320 k-points) on 16 vCPUs, summing to 39 s.", "BoltzTraP2, band interpolation and Boltzmann transport (8 atoms, 6 bands, 627 irreducible k-points): 8 s on 4 vCPUs (AMD EPYC).", "Together these used 12 vCPU-minutes."]}}